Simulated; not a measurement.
{"formula": "Pt(SO4)2", "space_group": "C2/m", "property": "band gap under pressure", "method": {"name": "r²SCAN+rVV10, from cells of slightly less and more volume with the shape and atoms relaxed, at 0 K", "program": "dft", "known_error": "In our tests of r²SCAN on nine mostly stiff crystals without moments, the gap's dE/d ln V was on average 1.0 eV from the measured one and its dE/dP 7 meV per GPa, though a soft crystal's error per GPa can be many times that."}, "notes": ["Its molecules, chains or layers are only weakly bound to one another, so the modulus, and any slope per GPa, is rough.", "The slopes leave out spin–orbit coupling, which can change them.", "The remaining notes are on the crystal's structure and ground state.", "In our tests on compounds of Rh, Ir, Pd, Pt or Au with oxygen or a halogen, the gap in r²SCAN+rVV10 was typically 30 to 50% narrower than HSE06's, which may itself be too wide."], "caution": "Some of these results are doubtful; see the notes after them.", "values": {"gap_slope_with_pressure_meV_per_GPa": -36.6, "gap_slope_with_log_volume_eV": 0.62, "least_direct_gap_slope_with_log_volume_eV": 0.55, "hydrostatic_bulk_modulus_GPa": 16.9}, "structure": {"cell": {"a": 9.608, "b": 6.564, "c": 4.546, "beta": 100.89}, "sites": [["Pt", "2a", 0, 0, 0], ["S", "4i", 0.1972, 0, 0.6567], ["O", "4i", 0.1746, 0, 0.3194], ["O", "4i", 0.3455, 0, 0.7639], ["O", "8j", 0.115, 0.1759, 0.765]], "relaxed_in": "r²SCAN+rVV10", "starting_structure": "a calculated one from the Alexandria database"}, "ground_state": {"method": "r²SCAN+rVV10", "program": "dft", "energy_above_hull_meV_per_atom": 0, "band_gap_eV": 2.24, "band_gap_with_spin_orbit_eV": 2.28, "magnetic_order": "none"}, "notes_on_the_results": {"notes": ["With 2% less and more volume (steps of 0.02 in ln V), and the shape and atoms relaxed, the pressure changes by +0.38 and −0.30 GPa, which is a bulk modulus of 16.9 GPa. Each 1% of volume changes a by 0.48%, b by 0.49% and c by 0.00%, and the angles too.", "The r²SCAN+rVV10 gap changes by −12 meV when squeezed and by +12 meV when stretched, so dE/d ln V is 0.62 eV and dE/dP is −36.6 meV per GPa.", "The least direct gap changes by −11 meV when squeezed and by +11 meV when stretched, so its dE/d ln V is 0.55 eV and its dE/dP is −32.6 meV per GPa.", "A slope of under 1 eV in the volume is within the method's error, so even its sign is unsure.", "The remaining notes are on the crystal's structure and ground state.", "Learned potentials relaxed some other structures of this formula and put them higher, and DFT didn't calculate them, so one may still be lower."]}, "run_times": {"this_property": ["r²SCAN+rVV10 relaxation in a fixed cell, 9 runs (11 atoms, 288 k-points): from 8 s (1 step) to 16 s (5 steps) on 16 vCPUs (AMD EPYC), summing to 1.8 min.", "r²SCAN+rVV10 single point with band energies, 3 runs (11 atoms, bands at 78 k-points): from 10 s (60 k-points) to 13 s (64 k-points) on 4 vCPUs (AMD EPYC), summing to 34 s.", "Together these used 31 vCPU-minutes."]}}